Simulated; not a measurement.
{"formula": "Y2Au3GaAl4", "space_group": "P-4m2", "property": "phonon-limited electrical resistivity", "method": {"name": "Harmonic phonons and their coupling to the electrons by linear response in PBEsol, with spin–orbit coupling, and then the Boltzmann equation, whose result our own script scales to the converged plasma energy", "program": "dft", "known_error": "In our tests on 16 heavy metals it gave 0.6 to 1.3 times the measured resistivities, and typically 0.85 times."}, "notes": ["Ga and Al are ordered here on sites with like surroundings, over which a real sample may mix them at random. The resistivity is the ordered model's. Scattering by disorder is left out, and can far outweigh the phonons', so the disordered alloy's may be many times higher.", "The mesh of phonons stands for a supercell 12 Å wide. The electrons' smearing of 0.4 eV, with which the phonons were calculated, can hide a weak charge-density wave. For the sums over the Fermi surface, the phonons and their coupling were interpolated onto a much denser mesh.", "The resistivity that is given without an axis is the inverse of the conductivity's mean over directions, the mean free path is a mean too, and the plasma energy a root mean square.", "In our tests on 19 superconductors, which were without spin–orbit coupling, λ in PBEsol missed the value inferred from experiment by a factor of 1.4 on average.", "It's in PBEsol since we don't run r²SCAN's linear response with spin–orbit coupling."], "caution": "Some of these results are doubtful; see the notes after them.", "values": {"resistivity_300K_microohm_cm": 21, "resistivity_by_axis_300K_microohm_cm": {"a": 17, "c": 45}, "resistivity_rise_300K_percent_per_K": 0.36, "resistivity_77K_microohm_cm": 4.0, "resistivity_of_8nm_wire_along_best_of_three_axes_300K_microohm_cm": 32, "current_weighted_mean_free_path_300K_nm": 7.7, "drude_lifetime_300K_fs": 10, "electronic_thermal_conductivity_by_wiedemann_franz_300K_W_per_m_K": 34, "plasma_energy_eV": 4.7, "plasma_energy_by_axis_eV": {"a": 5.3, "c": 3.3}, "root_mean_square_fermi_speed_1e6_m_per_s": 0.66, "states_of_both_spins_at_fermi_level_per_eV_per_atom": 0.37, "electron_phonon_coupling_lambda": 0.42, "transport_electron_phonon_coupling": 0.42, "phonon_energy_below_which_half_of_the_transport_coupling_lies_meV": 11, "phonon_energy_below_which_half_of_the_resistivity_at_77K_lies_meV": 8.7}, "structure": {"cell": {"a": 4.246, "c": 10.697}, "sites": [["Y", "2g", 0, 0.5, 0.2467], ["Au", "1a", 0, 0, 0], ["Au", "2g", 0, 0.5, 0.6346], ["Ga", "1b", 0.5, 0.5, 0], ["Al", "1c", 0.5, 0.5, 0.5], ["Al", "1d", 0, 0, 0.5], ["Al", "2g", 0, 0.5, 0.8628]], "relaxed_in": "r²SCAN", "starting_structure": "a calculated one from the Alexandria database"}, "ground_state": {"method": "r²SCAN", "program": "dft", "energy_above_hull_meV_per_atom": 3, "magnetic_order": "none"}, "notes_on_the_results": {"notes": ["The values aren't for the structure given, but for the one to which it relaxes again in PBEsol without spin–orbit coupling, where its volume is 1.5% smaller.", "In μΩ cm, the resistivity is 1207 times the transport coupling, λ_tr, over the square of the plasma energy in eV, times 0.96 for how fully 300 K excites the phonons, and times 0.97 for the rest: the current favours the states that scatter least, and the bands change within kT of the Fermi level. The rise with temperature and the value at 77 K are by Ziman's formula, which at 77 K lay 10 to 80% above the full Boltzmann equation in our tests.", "The wire is a square one along a, the best of three directions at right angles, whose walls scatter every electron diffusely. Wires in other directions may differ: in our two tests on cubic metals, they gave up to 7% more in NiAl, and about twice as much in ReO₃.", "The mean free path isn't scaled to the converged plasma energy, and its convergence with the mesh for the Fermi surface wasn't checked. With an eighth of the points on the mesh for the Fermi surface, the resistivity comes out within 1%, and the wire's differs by under 1%. The full mesh's density of states is within 3% of the converged one. The phonons' own mesh wasn't refined. At q = (0, 0, 0.5), q = (0.5, 0, 0.5) and q = (0.5, 0.5, 0.5) in the reciprocal axes of the cell that is given, where a distortion would double the primitive cell, the phonons are merely interpolated, so an instability there could be missed."]}, "run_times": {"this_property": ["PBEsol single point, 2 runs (10 atoms): 11 s (64 k-points) and 25 s (432 k-points) on 4 vCPUs (Intel Xeon).", "PBEsol relaxation (10 atoms, 196 k-points, 6 steps): 24 s on 4 vCPUs (Intel Xeon).", "PBEsol+SOC DFPT electron–phonon coupling with its ground state, Boltzmann resistivity and Eliashberg equations (10 atoms, 216 k-points, 8-point q-mesh, 4,096-point fine k- and q-mesh): 2.0 h on 60 vCPUs (Intel Xeon).", "Together these used 121 vCPU-hours."]}}